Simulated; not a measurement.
{"formula": "LaNiSn", "space_group": "C2/m", "property": "relaxed structure and formation energy", "method": {"name": "r²SCAN", "program": "dft", "known_error": "On alloys and other crystals with few anions or none in our tests, it missed measured formation enthalpies by 0.05 eV per atom and volumes by 1.5% on average. Its competing phases and elements may have used any of our builds. Put on one zero, their energies agreed within 0.13 meV per atom in nine of ten, but about one magnetic run in fifty ended in another state."}, "notes": ["A learned potential took the relaxation's first steps, and DFT finished it. No distortion of lower symmetry was looked for, except any that an order of spins or orbitals brings, so the crystal may be unstable against one.", "The values with spin–orbit coupling rest on a further run, with no atom moved. All the others leave it out.", "The hull is built from a list of measured and predicted phases of these elements, in the same method. Most of those were relaxed by a learned potential and then loosely by DFT, which in a few left the potential's cell as it was.", "In our tests the cohesive energies of 22 transition metals missed by 0.4 eV per atom on average, and a compound carries its elements' errors in proportion.", "The states at the Fermi level are averaged over about 0.1 eV.", "The formation energy is relative to double hcp La, ferromagnetic fcc Ni and grey Sn.", "r²SCAN puts grey tin, the reference for Sn, about 0.1 eV per atom too far below white tin, the metal (against the real difference in Mehl et al., arXiv:2010.07168). So a metal's formation energy can be about 0.1 eV too high for each Sn atom, as our fit to measured intermetallics also finds, with a wide scatter. That changes its energy above the hull only where elemental Sn is a competing phase."], "values": {"formation_energy_eV_per_atom": -0.636, "energy_above_hull_meV_per_atom": 14, "cohesive_energy_eV_per_atom": 4.58, "band_gap_eV": 0.0, "states_at_fermi_level_per_eV_per_atom": 0.71, "unenhanced_sommerfeld_coefficient_mJ_per_K2_per_mol_of_atoms": 1.68, "density_g_per_cm3": 7.49, "volume_Å3_per_atom": 23.38, "magnetic_order": "none", "formation_energy_with_spin_orbit_eV_per_atom": -0.638, "band_gap_with_spin_orbit_eV": 0.0, "states_at_fermi_level_with_spin_orbit_per_eV_per_atom": 0.71, "dimensions_of_bonding": 3, "is_polar": false, "nearest_neighbours_Å": {"Ni–Sn": 2.57, "La–Ni": 2.71}, "neighbours": {"La": "4 Ni (1 at 2.71, 2 at 3.16 and 1 at 3.20 Å), 7 Sn (1 at 3.41, 2 at 3.45 and 4 at 3.49 Å) and 1 La at 3.59 Å", "Ni": "3 Sn (2 at 2.57 and 1 at 2.63 Å), 2 Ni at 2.65 Å and 4 La (1 at 2.71, 2 at 3.16 and 1 at 3.20 Å)", "Sn": "3 Ni (2 at 2.57 and 1 at 2.63 Å), 1 Sn at 3.34 Å and 7 La (1 at 3.41, 2 at 3.45 and 4 at 3.49 Å)"}, "lowest_mixture_of_other_formulas": [{"formula": "La4Ni2Sn5", "space_group": "C2/m", "share_of_atoms": 0.638, "formation_energy_eV_per_atom": -0.776, "structure_is_by_analogy": true}, {"formula": "LaNi5", "space_group": "P6/mmm", "share_of_atoms": 0.261, "formation_energy_eV_per_atom": -0.235, "structure_is_from": "the Materials Project"}, {"formula": "La4Sn3", "space_group": "I-43d", "share_of_atoms": 0.101, "formation_energy_eV_per_atom": -0.931, "structure_is_by_analogy": true}], "energy_above_that_mixture_meV_per_atom": 14}, "measured": ["Measured on LaNiSn (Pnma): Sommerfeld coefficient 3.8 mJ/(K² mol of atoms) (at low temperatures, from the heat capacity).", "Measured on LaNiSn (Pnma): band gap 0 eV (a metal, no gap)."], "structure": {"cell": {"a": 11.869, "b": 4.363, "c": 5.433, "beta": 94.25}, "sites": [["La", "4i", 0.1183, 0, 0.3122], ["Ni", "4i", 0.2159, 0, 0.8771], ["Sn", "4i", 0.3959, 0, 0.1901]], "relaxed_in": "r²SCAN", "before_relaxation": {"source": "a calculated one from the Alexandria database", "space_group": "C2/m", "cell": {"a": 11.889, "b": 4.41, "c": 5.399, "beta": 95.53}, "sites": [["La", "4i", 0.121, 0, 0.3139], ["Ni", "4i", 0.2169, 0, 0.8648], ["Sn", "4i", 0.3995, 0, 0.1893]]}}, "notes_on_the_results": {"notes": ["Another structure of this formula, one from the Materials Project in space group Pnma, lies 12 meV per atom below the crystal. That structure has a formation energy of −0.648 eV per atom and 22.4 Å³ per atom, and is listed with 12 atoms in its primitive cell. On its own mesh of k-points, that structure's gap is zero in r²SCAN. The Materials Project or the COD lists a sample in that space group.", "No lower state came from starting with parallel or opposed spins."]}, "run_times": {"relaxation_and_ground_state": ["The learned potential PET-OMat, first guess at the structure, which DFT may not use (6 atoms): 8 s on 4 vCPUs (Intel Xeon).", "r²SCAN single point, 9 runs (6 atoms): from 9 s (270 k-points, light settings) to 51 s (240 k-points, spin-polarised, light settings) on 4 vCPUs, summing to 3.6 min.", "r²SCAN single point, 4 runs (12 atoms, spin-polarised, light settings): from 6 s to 31 s (both of those: 120 k-points) on 16 vCPUs, summing to 51 s.", "r²SCAN relaxation (6 atoms, 288 k-points, 9 steps): 10 s on 16 vCPUs (AMD EPYC).", "r²SCAN single point with band energies (6 atoms, 360 k-points, bands at 404 k-points): 24 s on 16 vCPUs (Intel Xeon).", "r²SCAN single point with density of states (6 atoms, 162 k-points, 1,296-point k-mesh for the density of states): 19 s on 16 vCPUs (Intel Xeon).", "r²SCAN+SOC single point with density of states (6 atoms, 162 k-points, 1,296-point k-mesh for the density of states): 21 s on 16 vCPUs (AMD EPYC).", "Together these used 48 vCPU-minutes."]}}